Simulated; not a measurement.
{"formula": "TlYSiS4", "space_group": "P2_1/m", "property": "band gap", "method": {"name": "HSE06, without phonons or spin–orbit coupling, but for the values that name the coupling", "program": "dft", "known_error": "In our tests on 150 semiconductors to which it gave 1 to 4 eV, HSE06 missed the measured gap by 0.3 eV on average, and was up to about 1 eV too narrow in ionic ones."}, "notes": ["HSE06's band edges were sought on its k-mesh, at points where the ground state's bands lie at or near their edges, and where its own levels pointed to a narrower gap. So a place that symmetry doesn't fix is usually taken from those bands, and is only rough.", "The change that spin–orbit coupling makes to the gap is from HSE06 made self-consistent with it.", "In our tests on 16 gaps under 4 eV, HSE06 with the coupling was 0.2 eV narrower than measured on average, and it can be 1 eV narrower in an ionic crystal.", "Coordinates of k are in the reciprocal axes of the conventional cell."], "caution": "The crystal's structure or ground state is in some doubt; see the notes after the results.", "structure": {"cell": {"a": 6.346, "b": 6.502, "c": 8.579, "beta": 108.21}, "sites": [["Tl", "2e", 0.2413, 0.25, 0.4347], ["Y", "2e", 0.2679, 0.25, 0.9468], ["Si", "2e", 0.7175, 0.25, 0.8224], ["S", "2e", 0.9189, 0.25, 0.0716], ["S", "2e", 0.9105, 0.25, 0.6636], ["S", "4f", 0.5045, 0.0032, 0.2143]], "relaxed_in": "r²SCAN+rVV10", "starting_structure": "a calculated one from the Alexandria database"}, "values": {"band_gap_eV": 3.39, "gap_type": "indirect, but nearly direct", "valence_top_at": "Γ", "conduction_bottom_at": "zone-boundary point k = (0.5, 0, −0.5)", "least_direct_gap_eV": 3.42, "least_direct_gap_at": "near k = (0.08, 0, −0.07)", "band_gap_with_spin_orbit_eV": 3.25, "least_direct_gap_with_spin_orbit_eV": 3.26}, "ground_state": {"method": "r²SCAN+rVV10", "program": "dft", "energy_above_hull_meV_per_atom": 5, "band_gap_eV": 2.8, "band_gap_with_spin_orbit_eV": 2.68, "magnetic_order": "none"}, "notes_on_the_results": {"notes": ["The remaining notes are on the crystal's structure and ground state.", "The crystal lies 5 meV per atom above another structure of this formula, one built by analogy with a form of CsDySiS₄, in space group P2_12_12_1."]}, "run_times": {"this_property": ["HSE06 single point with band energies, 2 runs (14 atoms): 16 s (12 k-points, bands at 2 k-points) and 25 s (30 k-points, bands at 8 k-points) on 16 vCPUs (Intel Xeon).", "HSE06+SOC single point with band energies (14 atoms, 12 k-points, bands at 2 k-points): 67 s on 16 vCPUs (Intel Xeon).", "Together these used 29 vCPU-minutes."]}}